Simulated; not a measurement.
{"formula": "C14H18O2", "space_group": "P-1", "property": "Bader charges", "method": {"name": "r²SCAN+rVV10, with Bader's analysis of the density", "program": "our DFT code", "known_error": "In our tests on over 100 crystals, our DFT code's and VASP's mean charges of an element differed by 0.01 e in the median, and by about 0.3 e at most, in perchlorates, where our DFT code's match a calculation with all the electrons."}, "notes": ["Sites are numbered by element in the order of the structure's list, and are given only where an element's atoms differ by 0.05 e or more.", "A Bader charge is not an oxidation state: in a salt it's usually smaller, and in an alloy it also counts how the atoms share the space.", "Our own script averages the atoms' charges, and gives any maximum of the density on a bond between two like atoms of a non-metal or metalloid to those atoms.", "The remaining notes are on the crystal's structure and ground state.", "In a crystal of molecules, the gap in r²SCAN+rVV10 was typically 35 to 45% narrower than by G₀W₀ in our tests."], "values": {"mean_charges_e": {"C": 0.12, "H": 0.04, "O": -1.21}, "charges_of_unlike_sites_e": {"C1": 0.03, "C2": -0.06, "C3": -0.07, "C4": -0.08, "C5": -0.07, "C6": 0.03, "C7": 0.02, "C8": 0.01, "C9": 1.05, "C10": -0.06, "C11": -0.05, "C12": 0.05, "C13": -0.02, "C14": 0.96, "H1": 0.09, "H2": 0.08, "H3": 0.06, "H4": 0.05, "H5": 0.04, "H6": 0.04, "H7": 0.06, "H8": 0.04, "H9": 0.03, "H10": 0.02, "H11": 0.0, "H12": 0.01, "H13": 0.02, "H14": 0.0, "H15": 0.01, "H16": 0.07, "H17": 0.05, "H18": 0.04}, "mean_basin_volumes_Å3": {"C": 8.8, "H": 6.4, "O": 17.7}}, "structure": {"cell": {"a": 6.433, "b": 8.248, "c": 11.695, "alpha": 101.41, "beta": 97.14, "gamma": 111.36}, "sites": [["C", "2i", 0.0053, 0.3135, 0.2222], ["C", "2i", 0.0155, 0.2473, 0.9758], ["C", "2i", 0.1204, 0.1966, 0.2548], ["C", "2i", 0.1639, 0.8409, 0.5133], ["C", "2i", 0.18, 0.8393, 0.9941], ["C", "2i", 0.17, 0.4686, 0.1818], ["C", "2i", 0.2184, 0.7952, 0.8704], ["C", "2i", 0.2177, 0.3981, 0.0603], ["C", "2i", 0.2419, 0.7927, 0.4003], ["C", "2i", 0.3475, 0.2573, 0.2933], ["C", "2i", 0.3511, 0.6582, 0.3977], ["C", "2i", 0.3944, 0.5745, 0.2775], ["C", "2i", 0.4303, 0.2802, 0.7649], ["C", "2i", 0.4996, 0.4447, 0.309], ["H", "2i", 0.0114, 0.2578, 0.4988], ["H", "2i", 0.0155, 0.0569, 0.2495], ["H", "2i", 0.0417, 0.6285, 0.6972], ["H", "2i", 0.0309, 0.2084, 0.8841], ["H", "2i", 0.088, 0.5615, 0.1709], ["H", "2i", 0.1616, 0.9746, 0.5264], ["H", "2i", 0.2518, 0.5554, 0.439], ["H", "2i", 0.2667, 0.8318, 0.5913], ["H", "2i", 0.3191, 0.9461, 0.0619], ["H", "2i", 0.279, 0.5101, 0.0189], ["H", "2i", 0.3122, 0.9193, 0.8459], ["H", "2i", 0.3283, 0.7199, 0.8664], ["H", "2i", 0.2751, 0.206, 0.6953], ["H", "2i", 0.3587, 0.3531, 0.0718], ["H", "2i", 0.3809, 0.3408, 0.8428], ["H", "2i", 0.4237, 0.1675, 0.3165], ["H", "2i", 0.5158, 0.7297, 0.4623], ["H", "2i", 0.4975, 0.8127, 0.2118], ["O", "2i", 0.2165, 0.8591, 0.3183], ["O", "2i", 0.2951, 0.4997, 0.6477]], "relaxed_in": "r²SCAN+rVV10", "starting_structure": "a measured one from the Crystallography Open Database"}, "ground_state": {"method": "r²SCAN+rVV10", "program": "our DFT code", "energy_above_hull_meV_per_atom": 159, "magnetic_order": "none"}, "notes_on_the_results": {"notes": ["The remaining notes are on the crystal's structure and ground state.", "Its volume ends 9% smaller than in the measured structure from which it began. The calculation leaves out thermal and zero-point expansion."]}, "run_times": {"this_property": ["Our DFT code, r²SCAN+rVV10 single point with Bader charges (68 atoms, 80 k-points): 35 s on 16 vCPUs (AMD EPYC)."]}}